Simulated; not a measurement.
{"material": "amorphous SiO₂/largely crystalline HfO₂ with an oxide layer of 75% Gd and 25% Ge", "family": "dipole layers between amorphous silica and largely crystalline hafnia", "design": {"dopant": "Ge", "codopant": "Gd", "share": 75}, "added_cations_1e14_per_cm2": {"Gd": 5.44, "Ge": 1.81}, "method": "Learned potentials made this structure. NEP89 quenched the two films, and PET-MAD relaxed them, and then, with every mass set to 25 u, melted the middle of the stack at 5000 K, held it at 3200 K for 4.5 ps, cooled it to 1400 K in 9 ps and then to 100 K, and relaxed it. r²SCAN in VASP at 420 eV (PAW, Γ point, dipole correction) then relaxed it for up to 12 steps, towards 0.12 eV/Å. Atoms tagged 0 stayed where the potentials put them, and those tagged 2 moved as one body. A threshold shift is the vacuum step of a blank, which is the same stack with a layer of HfO₂, less this stack's. The learned potential is poor for open 4f shells, so it melted Y in place of Gd, and only the DFT relaxation tells the two apart. There Gd is trivalent, with its 4f electrons held in the core, so their levels are left out of the gap. Our DFT code has no PAW file of Eu, Gd or Yb with 4f in the core, so VASP calculated these cells. The undoped ones are our DFT code's.", "check_against_measurements": "This method missed its check: for six elements, differences between mean shifts were 0.32 V off, where 0.25 was allowed and predicting no change gives 0.44. That supports a large change's direction, and not its size. The other quantities are unchecked. Measured with Gd alone, in other stacks: about −0.35 V from a cap of unknown dose, though +0.11 V without the gate's silicon overlayer (Caraveo-Frescas et al., Applied Physics Letters, 2012). No measured shift was compared for Ge.", "limits": "There is no silicon channel, gate metal or fixed charge, and the layer was put at the interface by hand. The potentials have no explicit long-range electrostatics. PET-MAD's energies favour large dipoles more than r²SCAN's do, so it probably exaggerates differences between layers. The slab's free faces can set its gap. The melt's height is fixed by an assumed volume for each oxide, which the added thickness mostly repeats.", "note": "This is one small glass. Its step scatters from glass to glass by 0.6 to 1.2 V, depending on the layer, so only the mean of many is a prediction. A state's shares are of its weight inside VASP's PAW spheres, and another division would give other shares.", "zero_of_the_shifts": "The blank only adds HfO₂ to HfO₂, which should shift nothing, yet its vacuum step lies 0.26 ± 0.05 V from that of the stack with no layer, for an unknown cause. So the zero of these shifts is unsure by about that much, and those from the blank were mostly more negative than the measured ones.", "threshold_shift_of_all_cells_V": {"mean": -0.382, "standard_error": 0.074, "cells": 127, "mean_from_the_stack_with_no_layer": -0.122}, "r2SCAN": {"vacuum_step_hafnia_less_silica_eV": -0.17, "slab_gap_eV": 3.855, "highest_filled_state_shares": {"Si": 0.0, "O": 0.91, "Hf": 0.05, "Gd": 0.03, "Ge": 0.0}, "lowest_empty_state_shares": {"Si": 0.15, "O": 0.48, "Hf": 0.1, "Gd": 0.1, "Ge": 0.17}, "threshold_shift_V": -1.249, "largest_force_left_eV_per_angstrom": 0.093, "dopants": {"Gd": {"effective_coordination_number": 5.76, "oxygen_bond_angstrom": 2.294, "share_of_its_oxygens_on_Si": 0.37, "share_of_its_oxygens_on_Hf": 0.7}, "Ge": {"effective_coordination_number": 3.94, "oxygen_bond_angstrom": 1.758, "share_of_its_oxygens_on_Si": 0.38, "share_of_its_oxygens_on_Hf": 0.38}}, "Si_O_Si_bridges": 41, "oxygens_on_one_Si": 14, "O_O_bonds": 0}, "structure_from_the_learned_potentials": {"cell_angstrom": [10.5, 10.5, 29.0], "elements": "Si O O Si Si Si Si O O Si Si O Si O O O O O O Si O O Si O O O O Si O Si O Si O O O O O O Si O O O Si O Si O Si Si O Si O Si Si O O Si O O O O O O O Si O Si O O O O O O O O O Hf Hf Hf O O O Hf O Hf O Hf O Hf Hf Hf O O O Hf O O Hf Hf O O Hf Hf O O O Hf O O Hf O O Hf O O O O O Hf Hf O O Hf O O Hf O O Hf Hf O O O O O O O O O O O Hf O O O O O O Gd O O O O Gd O Gd Gd Gd O O Ge Gd Ge O O O", "tags": "000110000011010101110110011001011111011101001111100011011110010010101010121212222212222122112112112121211122111211212122112212222111211211211122111111111111111111111", "positions_angstrom": [[0.76, 0.581, 5.804], [4.452, 4.374, 7.97], [8.65, 3.185, 6.693], [10.232, 3.652, 16.48], [8.327, 4.495, 10.038], [4.683, 7.5, 6.504], [5.706, 1.906, 5.897], [0.191, 9.733, 6.511], [2.17, 0.05, 5.152], [8.631, 1.666, 6.104], [7.233, 6.658, 11.654], [4.143, 8.417, 10.46], [9.533, 9.768, 7.654], [7.127, 3.461, 13.803], [4.379, 6.017, 5.891], [8.372, 3.469, 11.292], [1.183, 1.844, 6.73], [1.674, 10.113, 10.956], [8.427, 5.973, 10.754], [9.05, 0.144, 12.953], [5.341, 3.475, 5.632], [5.71, 10.194, 9.436], [5.636, 5.15, 8.943], [3.704, 10.429, 7.407], [3.813, 7.754, 7.86], [3.152, 1.548, 12.23], [1.012, 4.958, 10.599], [9.352, 4.511, 7.297], [2.787, 3.875, 5.994], [7.667, 2.942, 15.363], [4.206, 8.718, 5.513], [7.339, 2.716, 12.301], [10.289, 9.831, 9.086], [5.839, 2.512, 11.685], [8.041, 1.309, 12.481], [8.094, 9.667, 13.834], [7.197, 1.58, 5.354], [6.816, 8.043, 10.833], [1.895, 3.685, 10.07], [4.554, 5.977, 9.825], [8.646, 0.603, 7.347], [1.312, 2.228, 10.589], [1.56, 3.396, 6.941], [2.054, 3.38, 8.486], [3.69, 7.252, 9.376], [8.353, 1.538, 15.251], [1.312, 6.567, 10.844], [2.445, 1.065, 10.763], [2.136, 6.963, 9.497], [7.62, 7.162, 7.652], [9.89, 1.242, 5.111], [4.726, 0.668, 8.437], [5.627, 9.164, 10.746], [2.742, 9.898, 14.081], [8.622, 8.436, 7.649], [0.167, 9.388, 10.592], [6.699, 6.44, 8.783], [3.621, 1.128, 9.627], [0.671, 2.568, 15.799], [9.582, 4.357, 8.893], [0.354, 4.46, 6.662], [0.181, 7.77, 10.789], [4.675, 0.869, 5.177], [4.265, 4.461, 6.346], [9.534, 9.94, 11.57], [3.661, 10.243, 5.782], [3.395, 3.8, 10.732], [8.454, 5.859, 7.068], [2.14, 6.783, 12.18], [5.608, 1.663, 7.514], [6.827, 4.115, 9.375], [6.298, 7.531, 6.765], [1.963, 3.591, 18.308], [6.578, 1.58, 23.887], [7.583, 8.615, 19.532], [5.14, 1.579, 22.361], [6.429, 8.621, 14.242], [10.395, 5.074, 22.357], [6.252, 10.328, 22.074], [9.022, 5.073, 23.825], [3.726, 6.834, 21.881], [10.39, 1.578, 22.358], [7.708, 6.194, 18.18], [5.137, 8.58, 22.366], [3.724, 10.332, 21.878], [7.725, 10.327, 23.459], [8.984, 3.318, 21.873], [3.836, 6.687, 19.741], [7.728, 6.826, 23.459], [7.728, 3.323, 23.457], [2.595, 0.799, 16.272], [0.333, 5.133, 16.712], [3.766, 8.584, 23.839], [1.03, 5.309, 18.746], [7.672, 1.445, 19.908], [8.978, 6.828, 21.874], [3.696, 10.486, 19.772], [8.861, 10.298, 19.585], [1.326, 8.579, 23.886], [9.953, 5.03, 20.116], [2.475, 6.828, 23.463], [8.894, 3.104, 19.784], [6.261, 3.327, 22.066], [10.14, 6.98, 18.28], [10.367, 0.479, 13.806], [3.51, 3.41, 19.748], [1.011, 3.326, 22.066], [6.583, 5.074, 23.886], [5.688, 5.39, 13.874], [5.023, 1.675, 20.222], [4.99, 6.636, 18.055], [2.477, 3.326, 23.46], [2.53, 1.648, 19.892], [10.065, 8.621, 20.252], [1.004, 6.828, 22.073], [4.63, 8.574, 20.122], [1.002, 10.329, 22.072], [8.796, 7.039, 19.759], [2.473, 10.33, 23.463], [9.018, 8.578, 23.829], [4.913, 0.124, 18.179], [6.09, 4.919, 17.718], [3.768, 1.579, 23.835], [3.733, 3.325, 21.877], [6.222, 1.759, 18.457], [6.253, 6.829, 22.075], [1.331, 5.076, 23.886], [10.389, 8.579, 22.359], [5.144, 5.076, 22.362], [10.156, 10.255, 17.945], [7.383, 8.269, 15.997], [10.229, 8.325, 16.095], [8.974, 10.329, 21.872], [4.993, 5.079, 20.241], [7.21, 3.696, 18.961], [6.578, 8.578, 23.889], [10.19, 1.501, 20.153], [5.106, 9.529, 15.57], [1.325, 1.582, 23.887], [2.104, 9.877, 18.781], [1.013, 8.52, 17.711], [6.391, 5.437, 15.733], [3.772, 5.077, 23.831], [9.018, 1.573, 23.832], [9.822, 3.026, 17.947], [7.51, 0.104, 17.798], [2.611, 8.433, 16.481], [1.21, 1.479, 18.175], [4.756, 3.365, 18.167], [7.441, 7.009, 13.263], [6.136, 5.476, 11.879], [2.13, 7.013, 18.639], [1.706, 1.375, 14.321], [4.237, 3.977, 13.531], [3.399, 8.376, 12.738], [8.875, 10.113, 16.058], [8.952, 6.558, 16.354], [2.444, 5.134, 20.205], [8.849, 4.093, 15.671], [3.363, 9.793, 15.763], [6.053, 8.731, 17.852], [4.221, 3.044, 12.07], [6.594, 2.931, 16.565], [5.403, 9.552, 12.316], [4.858, 7.221, 13.907]]}, "structure_after_r2SCAN": {"cell_angstrom": [10.5, 10.5, 29.0], "elements": "Si O O Si Si Si Si O O Si Si O Si O O O O O O Si O O Si O O O O Si O Si O Si O O O O O O Si O O O Si O Si O Si Si O Si O Si Si O O Si O O O O O O O Si O Si O O O O O O O O O Hf Hf Hf O O O Hf O Hf O Hf O Hf Hf Hf O O O Hf O O Hf Hf O O Hf Hf O O O Hf O O Hf O O Hf O O O O O Hf Hf O O Hf O O Hf O O Hf Hf O O O O O O O O O O O Hf O O O O O O Gd O O O O Gd O Gd Gd Gd O O Ge Gd Ge O O O", "tags": "000110000011010101110110011001011111011101001111100011011110010010101010121212222212222122112112112121211122111211212122112212222111211211211122111111111111111111111", "positions_angstrom": [[0.76, 0.581, 5.804], [4.452, 4.374, 7.97], [8.65, 3.185, 6.693], [10.331, 3.856, 16.231], [8.339, 4.536, 10.006], [4.683, 7.5, 6.504], [5.706, 1.906, 5.897], [0.191, 9.733, 6.511], [2.17, 0.05, 5.152], [8.631, 1.666, 6.104], [7.28, 6.716, 11.576], [4.153, 8.418, 10.439], [9.533, 9.768, 7.654], [7.131, 3.555, 13.657], [4.379, 6.017, 5.891], [8.422, 3.542, 11.262], [1.183, 1.844, 6.73], [1.707, 10.135, 10.901], [8.468, 6.035, 10.662], [9.044, 0.221, 12.801], [5.341, 3.475, 5.632], [5.705, 10.202, 9.401], [5.637, 5.147, 8.946], [3.704, 10.429, 7.407], [3.813, 7.754, 7.86], [3.232, 1.592, 12.138], [0.963, 4.959, 10.586], [9.352, 4.511, 7.297], [2.787, 3.875, 5.994], [7.758, 3.08, 15.184], [4.206, 8.718, 5.513], [7.343, 2.768, 12.191], [10.347, 9.834, 9.036], [5.854, 2.592, 11.542], [8.002, 1.336, 12.284], [8.098, 9.738, 13.668], [7.197, 1.58, 5.354], [6.842, 8.085, 10.749], [1.868, 3.706, 10.062], [4.556, 5.977, 9.817], [8.646, 0.603, 7.347], [1.315, 2.241, 10.593], [1.56, 3.396, 6.941], [2.054, 3.38, 8.486], [3.689, 7.247, 9.377], [8.449, 1.694, 14.978], [1.3, 6.559, 10.845], [2.471, 1.089, 10.721], [2.141, 6.931, 9.498], [7.62, 7.162, 7.652], [9.89, 1.242, 5.111], [4.726, 0.668, 8.437], [5.634, 9.178, 10.71], [2.732, 10.034, 13.921], [8.622, 8.436, 7.649], [0.208, 9.407, 10.548], [6.686, 6.439, 8.767], [3.627, 1.173, 9.578], [0.74, 2.747, 15.561], [9.582, 4.357, 8.893], [0.354, 4.46, 6.662], [0.211, 7.797, 10.77], [4.675, 0.869, 5.177], [4.265, 4.461, 6.346], [9.533, 9.983, 11.444], [3.661, 10.243, 5.782], [3.361, 3.869, 10.707], [8.454, 5.859, 7.068], [2.117, 6.742, 12.186], [5.608, 1.663, 7.514], [6.851, 4.122, 9.331], [6.298, 7.531, 6.765], [2.094, 3.81, 18.049], [6.733, 1.794, 23.59], [7.744, 8.839, 19.345], [5.295, 1.793, 22.064], [6.461, 8.697, 14.126], [10.55, 5.288, 22.06], [6.407, 10.542, 21.778], [9.178, 5.287, 23.528], [3.881, 7.048, 21.585], [10.545, 1.792, 22.062], [7.768, 6.429, 18.016], [5.292, 8.794, 22.07], [3.879, 10.546, 21.582], [7.88, 10.541, 23.162], [9.139, 3.533, 21.577], [3.915, 6.897, 19.478], [7.883, 7.041, 23.163], [7.884, 3.538, 23.16], [2.683, 1.011, 16.051], [0.448, 5.327, 16.447], [3.922, 8.798, 23.542], [1.15, 5.506, 18.48], [7.81, 1.665, 19.666], [9.133, 7.043, 21.578], [3.81, 10.696, 19.5], [8.987, 10.514, 19.354], [1.481, 8.793, 23.59], [10.092, 5.234, 19.85], [2.63, 7.043, 23.167], [9.015, 3.312, 19.53], [6.416, 3.541, 21.769], [10.24, 7.14, 18.019], [10.374, 0.564, 13.627], [3.617, 3.613, 19.483], [1.167, 3.54, 21.769], [6.739, 5.289, 23.59], [5.757, 5.443, 13.783], [5.152, 1.876, 19.955], [5.044, 6.831, 17.805], [2.632, 3.541, 23.164], [2.665, 1.851, 19.627], [10.24, 8.823, 19.954], [1.159, 7.043, 21.776], [4.761, 8.781, 19.825], [1.157, 10.544, 21.776], [8.939, 7.249, 19.512], [2.628, 10.544, 23.166], [9.174, 8.793, 23.533], [5.01, 0.348, 17.905], [6.163, 5.125, 17.592], [3.923, 1.793, 23.539], [3.888, 3.539, 21.581], [6.349, 1.951, 18.228], [6.408, 7.044, 21.779], [1.486, 5.29, 23.59], [10.544, 8.794, 22.062], [5.299, 5.29, 22.066], [10.264, 10.425, 17.717], [7.444, 8.427, 15.842], [10.327, 8.485, 15.868], [9.13, 10.544, 21.576], [5.123, 5.298, 19.93], [7.33, 3.899, 18.738], [6.734, 8.792, 23.593], [10.32, 1.719, 19.88], [5.145, 9.678, 15.325], [1.481, 1.796, 23.591], [2.241, 10.054, 18.516], [1.078, 8.701, 17.507], [6.505, 5.573, 15.592], [3.927, 5.292, 23.535], [9.173, 1.788, 23.535], [9.924, 3.254, 17.703], [7.624, 0.311, 17.608], [2.65, 8.598, 16.243], [1.311, 1.673, 17.923], [4.863, 3.56, 17.922], [7.51, 7.062, 13.173], [6.183, 5.532, 11.784], [2.221, 7.213, 18.396], [1.726, 1.528, 14.082], [4.294, 4.047, 13.453], [3.381, 8.369, 12.762], [8.954, 10.268, 15.856], [9.007, 6.712, 16.108], [2.564, 5.339, 19.941], [8.931, 4.251, 15.428], [3.421, 9.984, 15.593], [6.164, 8.904, 17.724], [4.256, 3.113, 11.997], [6.709, 3.052, 16.389], [5.429, 9.581, 12.265], [4.928, 7.253, 13.824]]}, "run_times": ["melt and quench of 2 cells with the learned potential PET-MAD, 64 runs (165 atoms): 3,140 to 6,475 s each on 4 vCPUs (AMD EPYC, Intel Xeon).", "r²SCAN relaxation in VASP, 128 runs (165 atoms): 1,196 to 7,557 s each on 16 vCPUs (AMD EPYC, Intel Xeon).", "HSE06 single point in VASP, 4 runs (165 atoms): 1,632 to 2,377 s each on 16 vCPUs (AMD EPYC)."]}